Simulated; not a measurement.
{"formula": "Li3CoO3", "space_group": "P-1", "property": "electric field gradients and quadrupole couplings", "method": {"name": "r²SCAN+U (U = 2.3 eV on Co)", "program": "dft", "known_error": "In our tests on 74 crystals, none a known magnet or with a U, 83 quadrupole couplings lay typically 10% from the measured ones, but small ones can be far off, and in four salts with nearly degenerate d orbitals Fe's Mössbauer splittings were mostly 1.6 to 3 times too large."}, "notes": ["The gradients are for atoms at rest. Vzz is the tensor's principal value of largest size. A coupling is the size of eQVzz/h, for the isotope's tabulated quadrupole moment Q (Stone, IAEA, INDC(NDS)-0833, 2021). A site's number counts its element's sites in the structure's order.", "The gradients are those of the magnetic state, whose order, uneven filling of the orbitals or slight distortion can give a site a gradient or an asymmetry that the structure's symmetry forbids. Where it makes a site's atoms differ, the largest is given. An NQR line leaves out the hyperfine field of that order, which would split it.", "The remaining notes are on the crystal's structure and ground state.", "In our tests on oxides, the gap in r²SCAN with a U missed measured ones by 0.5 eV on average, and was about as often too wide as too narrow.", "r²SCAN+U can choose the wrong magnetic order, or give one to a crystal that really has none."], "caution": "Some of these results are doubtful; see the notes after them.", "values": {"sites": {"Li1": {"Vzz_1e21_V_per_m2": 0.22, "asymmetry": 0.73, "isotope": "7Li", "quadrupole_coupling_size_MHz": 0.209, "highest_NQR_line_MHz": 0.113}, "Li2": {"Vzz_1e21_V_per_m2": 0.164, "asymmetry": 0.25, "isotope": "7Li", "quadrupole_coupling_size_MHz": 0.158, "highest_NQR_line_MHz": 0.08}, "Li3": {"Vzz_1e21_V_per_m2": 0.189, "asymmetry": 0.62, "isotope": "7Li", "quadrupole_coupling_size_MHz": 0.183, "highest_NQR_line_MHz": 0.097}, "Co": {"Vzz_1e21_V_per_m2": -6.94, "asymmetry": 0.89, "Vzz_axis": "at 72° to its shortest bond (to O)", "isotope": "59Co", "quadrupole_coupling_size_MHz": 70.5, "highest_NQR_line_MHz": 13.8}, "O1": {"Vzz_1e21_V_per_m2": -3.3, "asymmetry": 0.84, "isotope": "17O", "quadrupole_coupling_size_MHz": 2.04, "highest_NQR_line_MHz": 0.554}, "O2": {"Vzz_1e21_V_per_m2": 2.95, "asymmetry": 0.14, "isotope": "17O", "quadrupole_coupling_size_MHz": 1.83, "highest_NQR_line_MHz": 0.546}, "O3": {"Vzz_1e21_V_per_m2": 2.85, "asymmetry": 0.21, "isotope": "17O", "quadrupole_coupling_size_MHz": 1.76, "highest_NQR_line_MHz": 0.525}}}, "structure": {"cell": {"a": 5.151, "b": 5.267, "c": 5.635, "alpha": 62.54, "beta": 89.42, "gamma": 88.14}, "sites": [["Li", "2i", 0.0491, 0.2563, 0.5003], ["Li", "2i", 0.3776, 0.0048, 0.2939], ["Li", "2i", 0.3994, 0.5213, 0.6905], ["Co", "2i", 0.161, 0.7062, 0.0001], ["O", "2i", 0.2092, 0.3275, 0.0131], ["O", "2i", 0.252, 0.6299, 0.3378], ["O", "2i", 0.2643, 0.9195, 0.6613]], "relaxed_in": "r²SCAN+U (U = 2.3 eV on Co)", "starting_structure": "a calculated one from the Alexandria database"}, "ground_state": {"method": "r²SCAN+U", "program": "dft", "energy_above_hull_meV_per_atom": 79, "magnetic_order": "antiferromagnetic"}, "notes_on_the_results": {"notes": ["By Löwdin's projections, Co's d orbitals hold 7.01 electrons, and dxy + dx²−y² − (dxz + dyz)/2 − dz² is −0.34, with z along the axis of Vzz. These counts move charge from anions to cations, so they compare only between sites with like neighbours, and to about 0.03 electron. A positive imbalance makes Vzz more positive, but uneven p orbitals, which aren't counted, often outweigh it.", "Where the asymmetry is near 1, Vzz's sign and axis say little.", "The remaining notes are on the crystal's structure and ground state.", "Another structure of this formula, one from the Materials Project in space group P4_2/mnm, lies 20 meV per atom below the crystal.", "The electrons with a U may settle in several states, and this is the lowest that a search found in this cell."]}, "run_times": {"this_property": ["r²SCAN+U single point with electric field gradients (28 atoms, 168 k-points, spin-polarised): 86 s on 16 vCPUs (Intel Xeon).", "r²SCAN+U single point (28 atoms, 168 k-points, spin-polarised): 70 s on 16 vCPUs (Intel Xeon).", "Together these used 42 vCPU-minutes."]}}